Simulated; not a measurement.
{"formula": "Ga2Sn3Br8", "space_group": "C2/m", "property": "relaxed structure and formation energy", "method": {"name": "r²SCAN+rVV10", "program": "dft"}, "notes": ["A learned potential took the relaxation's first steps, and DFT finished it. No distortion of lower symmetry was looked for, except any that an order of spins or orbitals brings, so the crystal may be unstable against one.", "The values with spin–orbit coupling rest on a further run, with no atom moved. All the others leave it out.", "The hull is built from a list of measured and predicted phases of these elements, in the same method. Most of those were relaxed by a learned potential and then loosely by DFT, which in a few left the potential's cell as it was.", "A label such as Sn1 counts that element's sites, in the structure's order.", "Our list of phases has no other structure of this formula, so none was compared.", "The gap of a halide in r²SCAN+rVV10 is typically 25 to 35% too narrow, by our tests."], "caution": "Some of these results are doubtful; see the notes after them.", "values": {"formation_energy_eV_per_atom": -0.676, "energy_above_hull_meV_per_atom": 95, "cohesive_energy_eV_per_atom": 2.85, "band_gap_eV": 1.95, "gap_is_direct": true, "least_direct_gap_eV": 1.95, "density_g_per_cm3": 4.27, "volume_Å3_per_atom": 33.94, "magnetic_order": "none", "formation_energy_with_spin_orbit_eV_per_atom": -0.667, "band_gap_with_spin_orbit_eV": 1.91, "least_direct_gap_with_spin_orbit_eV": 1.91, "dimensions_of_bonding": 3, "is_polar": false, "nearest_neighbours_Å": {"Sn–Br": 2.79, "Ga–Br": 2.86}, "neighbours": {"Ga": "6 Br (3 at 2.86 to 2.90 and 3 at 3.35 to 3.45 Å)", "Sn1": "6 Br at 2.98 Å [SnBr₆ octahedron, angles 85 to 95°]", "Sn2": "6 Br (2 at 2.79, 2 at 2.95 and 2 at 3.30 Å)", "Br1": "1 Ga at 2.90 Å and 3 Sn (1 at 2.98 and 2 at 3.30 Å)", "Br2": "2 Sn at 2.79 Å (95° apart) and 1 Ga at 3.35 Å", "Br3": "1 Ga at 2.86 Å and 2 Sn at 2.95 and 2.98 Å"}, "shortest_distances_of_other_pairs_Å": {"Sn–Sn": 3.85, "Ga–Sn": 3.94}, "lowest_mixture_of_other_formulas": [{"formula": "GaBr2", "space_group": "C2/m", "share_of_atoms": 0.462, "formation_energy_eV_per_atom": -0.838, "structure_is_from": "Alexandria"}, {"formula": "SnBr2", "space_group": "Pnma", "share_of_atoms": 0.462, "formation_energy_eV_per_atom": -0.832, "structure_is_from": "the Materials Project"}, {"formula": "Sn", "share_of_atoms": 0.077}], "energy_above_that_mixture_meV_per_atom": 95}, "structure": {"cell": {"a": 13.912, "b": 7.972, "c": 7.957, "beta": 89.56}, "sites": [["Ga", "4i", 0.283, 0, 1.0025], ["Sn", "2a", 0, 0, 0], ["Sn", "4h", 0, 0.2418, 0.5], ["Br", "4i", 0.144, 0, 0.2752], ["Br", "4i", 0.3816, 0, 0.6175], ["Br", "8j", 0.1155, 0.252, 0.8095]], "relaxed_in": "r²SCAN+rVV10", "before_relaxation": {"source": "a calculated one from the Alexandria database", "space_group": "C2/m", "cell": {"a": 14.487, "b": 8.797, "c": 7.479, "beta": 90.43}, "sites": [["Ga", "4i", 0.2772, 0, 0.9922], ["Sn", "2a", 0, 0, 0], ["Sn", "4h", 0, 0.2558, 0.5], ["Br", "4i", 0.1202, 0, 0.3287], ["Br", "4i", 0.3854, 0, 0.6495], ["Br", "8j", 0.1219, 0.236, 0.8291]]}}, "notes_on_the_results": {"notes": ["The crystal's relaxation moved far from the starting structure.", "Through its 6 Br, Ga shares a face with 1 Sn, edges with 2 Ga, and corners with 10 Sn. Through its 6 Br, Sn1 shares faces with 2 Ga, edges with 4 Sn, and corners with 4 Ga. Through its 6 Br, Sn2 shares edges with 4 Sn, and corners with 8 Ga.", "The formation energy is relative to α-Ga, grey Sn and solid Br₂.", "No moments survive from a start with parallel spins.", "The band gap is direct, at a point near k = (0, 0.18, 0). Here k is in the reciprocal axes of the conventional cell."], "on_the_method": {"known_error": "On compounds with a large volume per atom in our tests, it missed measured formation enthalpies by 0.06 eV per atom and volumes by 1.7% on average. Its competing phases and elements may have used any of our builds. Put on one zero, their energies agreed within 0.13 meV per atom in nine of ten, but about one magnetic run in fifty ended in another state."}}, "run_times": {"relaxation_and_ground_state": ["The learned potential PET-MAD, first guess at the structure, which DFT may not use (13 atoms): 9 s on 4 vCPUs (Intel Xeon).", "r²SCAN+rVV10 single point, 2 runs (13 atoms): 10 s (18 k-points) and 21 s (24 k-points, spin-polarised) on 4 vCPUs (Intel Xeon).", "r²SCAN+rVV10 relaxation, 3 runs (13 atoms): from 7 s (24 k-points, 4 steps) to 19 s (24 k-points, 14 steps) on 16 vCPUs (Intel Xeon), summing to 44 s.", "r²SCAN+rVV10 single point with band energies, 2 runs (13 atoms, 24 k-points): 10 s (bands at 76 k-points) and 11 s (bands at 35 k-points) on 16 vCPUs (Intel Xeon).", "r²SCAN+rVV10+SOC single point with band energies (13 atoms, 18 k-points, bands at 15 k-points): 19 s on 16 vCPUs (Intel Xeon).", "Together these used 25 vCPU-minutes."]}}